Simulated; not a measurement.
{"formula": "FePSe", "space_group": "P2_1/c", "property": "orbital make-up of the electronic states", "method": {"name": "r²SCAN, with Löwdin's projections of the states", "program": "our DFT code", "known_error": "In our tests on 61 crystals, our DFT code and VASP agreed within 0.05 eV on a centre and 1 point on a share nine times in ten, but another choice of orbitals often changes a share by 10 to 60% of itself, and typically moves a centre by 0.1 eV, or by 0.3 for an early metal's d and 0.7 for a metal's p."}, "notes": ["Our DFT code projects the states on free atoms' orbitals, made orthogonal by Löwdin's method, and our own script averages over energy, so counts and shares are approximate.", "A shell's centre is the mean energy of the middle 80% of its filled states, over all its element's atoms, and its marks are the means around their 10% and 90% points. Its count includes its share of the bonds, so a formally empty shell has one too.", "Energies are from the valence-band top, and states are counted down to −12 eV, or −17 for P 3p and Se 4p. A shell may have gaps between its marks, so its centre is a mean and needn't be a level. Weight in a distant band can pull a mark far out, and the centre too.", "The shares of the highest filled and the lowest empty state are means over any states that are degenerate with them. Those within 0.3 eV can differ, since a flatter band nearby can outweigh that state.", "The rest of the states lies in shells that aren't named, such as most elements' outer s, or in no orbital, as between the atoms. Most metals' empty p shells aren't projected on, so their neighbours' counts and shares take in part of that weight.", "These states are calculated without spin–orbit coupling, which would split Se 4p."], "caution": "The crystal's structure or ground state is in some doubt; see the notes after the results.", "structure": {"cell": {"a": 5.71, "b": 5.684, "c": 5.768, "beta": 112.29}, "sites": [["Fe", "4e", 0.2356, 0.0077, 0.2131], ["P", "4e", 0.3578, 0.1329, 0.6202], ["Se", "4e", 0.1619, 0.6273, 0.3163]], "relaxed_in": "r²SCAN", "starting_structure": "a calculated one from the Materials Project"}, "values": {"filled_shells": {"Fe 3d": {"electrons_per_atom": 7.0, "centre_eV": -1.63, "lower_mark_eV": -4.4, "upper_mark_eV": -0.5}, "P 3p": {"electrons_per_atom": 3.4, "centre_eV": -3.67, "lower_mark_eV": -8.1, "upper_mark_eV": -1.2}, "Se 4p": {"electrons_per_atom": 4.2, "centre_eV": -4.58, "lower_mark_eV": -8.0, "upper_mark_eV": -1.7}}, "shares_within_0.3_eV_of_the_valence_band_top_percent": {"Fe 3d": 75, "P 3p": 11, "Se 4p": 9, "the rest": 5}, "shares_within_0.3_eV_of_the_conduction_band_bottom_percent": {"Fe 3d": 74, "Se 4p": 18, "P 3p": 5, "the rest": 3}, "shares_of_the_highest_filled_state_percent": {"Fe 3d": 62, "P 3p": 16, "Se 4p": 15, "the rest": 7}, "shares_of_the_lowest_empty_state_percent": {"Fe 3d": 79, "Se 4p": 16, "P 3p": 2, "the rest": 2}}, "ground_state": {"method": "r²SCAN", "program": "our DFT code", "energy_above_hull_meV_per_atom": 124, "magnetic_order": "none"}, "notes_on_the_results": {"notes": ["The remaining notes are on the crystal's structure and ground state.", "Another structure of this formula, one from OQMD in space group P2_1/c too but with its atoms arranged differently, lies 121 meV per atom below the crystal.", "In the search of magnetic orders, one start lost its moments as it relaxed, and ended about 121 meV per atom below the ground state that is given, in another structure. So the crystal has a lower form.", "In r²SCAN, a gap as narrow as this crystal's is often half the real one, or less."]}, "run_times": {"this_property": ["Our DFT code, r²SCAN single point with density of states (12 atoms, 180 k-points, 1,210-point k-mesh for the density of states): 29 s on 16 vCPUs (AMD EPYC)."]}}